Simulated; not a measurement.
{"formula": "BaNb2O6", "space_group": "P-31m", "property": "large polarons", "method": {"name": "r²SCAN, by Fröhlich's model and Feynman's solution of it, from the band masses, the Born charges and the vibrations at Γ", "program": "dft", "known_error": "In our tests on six simple semiconductors and halides, the electrons' coupling lay within 20% of the value that follows from measurements in five (listed by Devreese, arXiv:cond-mat/0004497) and was half of it in CuCl (whose measured phonon we took from memory), and holes, edges of d or f bands and compounds of Pb, Bi or Po weren't tested."}, "notes": ["Masses are in electron masses, at the polar phonons' energy from each band edge, and α is the Fröhlich coupling. The model leaves out short-range forces, which can trap a carrier whatever its α.", "Here k is in the reciprocal vectors of the cell that is given.", "The remaining notes are on the crystal's structure and ground state.", "In a wide-gap oxide of Ti, V, Nb, Ta, Mo or W, the gap in r²SCAN is typically 0 to 15% below the measured edge of absorption, by our tests."], "caution": "Some of these results are doubtful; see the notes after them.", "values": {"electron_frohlich_coupling": null, "electron_polaron_binding_meV": null, "electron_polaron_mass_m_e": null, "hole_frohlich_coupling": null, "hole_polaron_binding_meV": null, "hole_polaron_mass_m_e": null, "mean_longitudinal_polar_phonon_meV": null}, "structure": {"cell": {"a": 5.352, "c": 5.664}, "sites": [["Ba", "1a", 0, 0, 0], ["Nb", "2d", "1/3", "2/3", 0.5], ["O", "6k", 0.3973, 0, 0.3016]], "relaxed_in": "r²SCAN", "starting_structure": "a calculated one from the Open Quantum Materials Database"}, "ground_state": {"method": "r²SCAN", "program": "dft", "energy_above_hull_meV_per_atom": 16, "magnetic_order": "none"}, "notes_on_the_results": {"notes": ["A vibration at Γ is imaginary, at 94i cm⁻¹, so the crystal would distort. That vibration's kinetic energy is 100% Nb.", "ε∞ is 4.04. What follows is for the undistorted crystal, and leaves out any vibration that stays imaginary with the long wave's own field. By the others, 1/ε∞ − 1/ε₀, as a mean over directions, is 0.196. The longitudinal polar modes that screen most lie between 28 and 89 meV. One mean stands for them only roughly. Of all this, only ε∞ counts as a value.", "Electrons, at a point near k = (0.66, −0.33, 0.3): the conductivity mass is 2.6, and α uses ⟨√m⟩² = 3.4. Summed over the polar modes, α is 5.66, and with a mean phonon of 63 meV the length √(ħ/2mω) is 4.2 Å. The polaron is bound by 392 meV, and its mass is 39. With the band's anisotropy, the coupling is taken to add to the polaron's mass as α = 7.05 would in a round band. By direction and band, the masses run from about 1.7 to 33 or more, so one mass stands for them only roughly. The polaron's binding and mass are unsure, since so strongly coupled a carrier may well trap itself and hop, which a large polaron's model doesn't describe. None of these numbers for the electrons counts as a value, since the crystal would distort.", "Holes, at Γ: the conductivity mass is 1.2, and α uses ⟨√m⟩² = 1.2. Summed over the polar modes, α is 3.20, and with a mean phonon of 67 meV the length √(ħ/2mω) is 6.9 Å. The polaron is bound by 224 meV, and its mass is 2.4. None of these numbers for the holes counts as a value, since the crystal would distort.", "The remaining notes are on the crystal's structure and ground state.", "The crystal lies 16 meV per atom above another structure of this formula, a measured one (COD 1534920) in space group P2_1/c."]}, "run_times": {"this_property": ["r²SCAN DFPT Γ-point phonons, permittivity and Born charges with their ground state (9 atoms, 81 k-points, further k-points of its own for the field's response): 15 s on 16 vCPUs (AMD EPYC).", "r²SCAN single point with band energies (9 atoms, 81 k-points, bands at 197 k-points): 6 s on 16 vCPUs (AMD EPYC).", "r²SCAN single point with band energies, 3 runs (9 atoms, 81 k-points): from 7 s (bands at 1 k-point) to 11 s (bands at 56 k-points) on 4 vCPUs (AMD EPYC), summing to 26 s.", "Together these used 7.3 vCPU-minutes."]}}